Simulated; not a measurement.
{"guest": "Al", "face": "Cu(111)", "about": "Al in place of Cu, from the face inwards. That bears on whether it gathers at the face of a growing film of Cu, or is buried in it.", "method": "Plane-wave PAW DFT in VASP 6.6.1, with its usual datasets at 450 eV. rev-vdW-DF2 made the structures, from the proposals of the learned potential PET-MAD. RPBE, BEEF-vdW and r²SCAN+rVV10 are single points on those, with all lengths scaled to each one's own lattice. The face is an ideal one, in a small cell with no other defect, and energies are electronic unless they say otherwise. The slab is Cu54, 10.4 Å thick with its lowest 18 atoms held, in a cell of 0.51 nm² by 23.9 Å. Its k-mesh is 3×3 for structures and 7×7 for energies, which are extrapolated from a Gaussian smearing of 0.2 eV, and have a dipole correction. The slab's runs have no spin, and each state was tested for a magnet from one start in rev-vdW-DF2. Against rev-vdW-DF2's, lengths are +2.0% in RPBE, +1.6% in BEEF-vdW, -1.0% in r²SCAN+rVV10. The guest is counted from solid Al, and the atom that it replaces from solid Cu.", "search": "One Cu atom was replaced in each of 3 of its planes. At each site, PET-MAD relaxed 32 starts up to 1.5 Å off the site, and DFT the lowest one or two that stayed within 2.4 Å of it and left the other atoms on theirs. Any structure in which whole planes of the film had slid was set aside, even if lower, since these values are for the unfaulted film. The guest may be lower between the atoms, on top of the face, or where a neighbour has filled the site, none of which is sought here, and nor is any barrier.", "known_errors": ["Our check against measurements, mostly quoted ones, had only lone atoms in pure metals, with no halogen and only two on a lattice site. It added the interstitials' zero-point energies. For the deepest H's energy against the enthalpy of solution in the bulk, in 14 cases (H), rev-vdW-DF2 was off by a mean 0.11 eV (24% of their mean size), and by 21% in the changes between them, which met our mark. The first figure is 42% in RPBE, 52% in BEEF-vdW and 23% in r²SCAN+rVV10. For the face's state against the deepest, beside the enthalpy of segregation, in 15 cases (C, S, Si and H), rev-vdW-DF2 was off by a mean 0.29 eV (23% of their mean size), and by 56% in the changes between them, which missed our mark. The first figure is 25% in RPBE, 25% in BEEF-vdW and 30% in r²SCAN+rVV10. Those on a lattice site were off by 0.70 eV (50%) and 0.75 eV (79%), against measurements that we had marked beforehand as weak.", "In random samples, the differences between a case's states and tops moved by a mean 0.01 eV (1% of their mean size) and at most 0.10 eV, in 174 cases, with two more k-points each way in rev-vdW-DF2. Lone atoms' formation energies then moved by a mean 0.01 eV (1% of their mean size) and at most 0.14 eV, in 171 cases. The Bader charges' grid wasn't tested.", "Our DFT code, a second code with its own datasets, differed on the energies between states and tops by a mean 0.02 eV (1% of their mean size) and at most 0.14 eV, in 122 cases, and in r²SCAN+rVV10 by a mean 0.02 eV (1% of their mean size) and at most 0.15 eV, in 122 cases. It didn't repeat the formation energies.", "On lattice sites, a larger slab moved those differences in rev-vdW-DF2 by a mean 0.11 eV (13% of their mean size) and at most 0.53 eV, in 18 cases, and the formation energies by a mean 0.09 eV (5% of their mean size) and at most 0.59 eV, in 20 cases.", "Between the atoms, a larger slab moved those differences in rev-vdW-DF2 by a mean 0.08 eV (4% of their mean size) and at most 0.37 eV, in 9 cases, and the formation energies by a mean 0.05 eV (4% of their mean size) and at most 0.20 eV, in 9 cases.", "With three times the starts, on the same potential, 1 of 119 states and 1 of 15 tops were new or over 0.05 eV lower."], "sites": [{"site_under_the_outermost_atoms_Å": 0.0, "the_guest_lies": "in the site", "formation_energy_eV": {"rev-vdW-DF2": -0.81, "RPBE": -0.68, "BEEF-vdW": -0.62, "r²SCAN+rVV10": -0.89, "range": "0.27 eV, 36% of their mean size", "signs": "agree"}, "energy_over_that_at_4.1_Å_eV": {"rev-vdW-DF2": -0.11, "RPBE": 0.02, "BEEF-vdW": 0.05, "r²SCAN+rVV10": -0.17, "range": "0.22 eV, of values near zero", "signs": "differ"}, "in_rev-vdW-DF2": {"move_off_the_site_Å": 0.17, "height_over_the_clean_face's_outermost_atoms_Å": 0.16, "nearest_neighbours_Å": {"Cu": [2.55, 2.55, 2.56, 2.56, 2.56, 2.56, 2.67, 2.67, 2.67]}, "bader_charge_e": 1.19, "largest_move_of_a_film_atom_Å": 0.02, "it_and_its_neighbours_Å": "Al 0.00 0.00 0.16; Cu 2.55 0.00 0.02; Cu 1.27 2.21 0.02; Cu 1.27 -2.21 0.02; Cu -1.28 2.21 0.02; Cu -2.55 0.00 0.02; Cu -1.28 -2.21 0.02; Cu 1.27 0.73 -2.07; Cu 0.00 -1.47 -2.07; Cu -1.27 0.73 -2.07"}}, {"site_under_the_outermost_atoms_Å": 2.1, "the_guest_lies": "in the site", "formation_energy_eV": {"rev-vdW-DF2": -0.65, "RPBE": -0.64, "BEEF-vdW": -0.61, "r²SCAN+rVV10": -0.66, "range": "0.05 eV, 8% of their mean size", "signs": "agree"}, "energy_over_that_at_4.1_Å_eV": {"rev-vdW-DF2": 0.05, "RPBE": 0.06, "BEEF-vdW": 0.07, "r²SCAN+rVV10": 0.06, "range": "0.02 eV, of values near zero", "signs": "agree"}, "in_rev-vdW-DF2": {"move_off_the_site_Å": 0.01, "height_over_the_clean_face's_outermost_atoms_Å": -2.04, "nearest_neighbours_Å": {"Cu": [2.55, 2.55, 2.55, 2.56, 2.56, 2.56, 2.56, 2.56, 2.56, 2.57, 2.58, 2.58]}, "bader_charge_e": 1.57, "largest_move_of_a_film_atom_Å": 0.04, "it_and_its_neighbours_Å": "Al 0.00 0.00 -2.04; Cu -1.28 -0.74 0.04; Cu 0.00 1.48 0.04; Cu 1.28 -0.74 0.04; Cu -2.56 0.00 -2.06; Cu -1.28 2.22 -2.06; Cu 2.56 0.00 -2.06; Cu 1.28 2.22 -2.06; Cu -1.28 -2.22 -2.06; Cu 1.28 -2.22 -2.06; Cu -1.28 0.74 -4.15; Cu 0.00 -1.48 -4.15; Cu 1.28 0.74 -4.15"}}, {"site_under_the_outermost_atoms_Å": 4.1, "the_guest_lies": "in the site", "formation_energy_eV": {"rev-vdW-DF2": -0.7, "RPBE": -0.7, "BEEF-vdW": -0.68, "r²SCAN+rVV10": -0.72, "range": "0.04 eV, 6% of their mean size", "signs": "agree"}, "in_rev-vdW-DF2": {"move_off_the_site_Å": 0.01, "height_over_the_clean_face's_outermost_atoms_Å": -4.13, "nearest_neighbours_Å": {"Cu": [2.56, 2.56, 2.56, 2.56, 2.56, 2.56, 2.56, 2.56, 2.56, 2.57, 2.57, 2.57]}, "bader_charge_e": 1.56, "largest_move_of_a_film_atom_Å": 0.02, "it_and_its_neighbours_Å": "Al 0.00 0.00 -4.13; Cu 1.28 2.22 -4.14; Cu 2.56 0.00 -4.14; Cu -1.28 2.22 -4.14; Cu -2.56 0.00 -4.14; Cu 1.28 -2.22 -4.14; Cu -1.28 -2.22 -4.14; Cu 0.00 1.48 -2.04; Cu -1.28 -0.74 -2.04; Cu 1.28 -0.74 -2.04; Cu 0.00 -1.48 -6.23; Cu -1.28 0.74 -6.23; Cu 1.28 0.74 -6.23"}}], "run_times": ["rev-vdW-DF2 single points on a crystal at several volumes in VASP, 2 runs (1 atoms): 364 to 406 s each on 16 vCPUs (AMD EPYC).", "RPBE single points on a crystal at several volumes in VASP, 2 runs (1 atoms): 19 to 24 s each on 16 vCPUs (AMD EPYC).", "BEEF-vdW single points on a crystal at several volumes in VASP, 2 runs (1 atoms): 333 to 347 s each on 16 vCPUs (AMD EPYC).", "r²SCAN+rVV10 single points on a crystal at several volumes in VASP, 2 runs (1 atoms): 81 to 100 s each on 16 vCPUs (AMD EPYC).", "a search with the learned potential PET-MAD, 4 runs (54 atoms): 42 to 57 s each on 16 vCPUs (AMD EPYC, Intel Xeon).", "rev-vdW-DF2 relaxation of a slab in VASP, with the learned potential PET-MAD choosing the steps, 5 runs (54 atoms): 421 to 661 s each on 16 vCPUs (AMD EPYC).", "rev-vdW-DF2 single point on a slab in VASP, with Bader's charges by critic2, 4 runs (54 atoms): 702 to 1,560 s each on 16 vCPUs (AMD EPYC).", "RPBE, BEEF-vdW and r²SCAN+rVV10 single points on a slab in VASP, 4 runs (54 atoms): 3,493 to 6,893 s each on 16 vCPUs (AMD EPYC).", "rev-vdW-DF2 test for spin in VASP, 4 runs (54 atoms): 864 to 1,007 s each on 16 vCPUs (AMD EPYC, Intel Xeon)."]}